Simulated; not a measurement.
{"formula": "Hf2Mn2Al", "space_group": "P4/mbm", "property": "electric field gradients and quadrupole couplings", "method": {"name": "r²SCAN", "program": "dft", "known_error": "In our tests on 74 crystals, none a known magnet or with a U, 83 quadrupole couplings lay typically 10% from the measured ones, but small ones can be far off, and in four salts with nearly degenerate d orbitals Fe's Mössbauer splittings were mostly 1.6 to 3 times too large."}, "notes": ["The gradients are for atoms at rest. Vzz is the tensor's principal value of largest size. A coupling is the size of eQVzz/h, for the isotope's tabulated quadrupole moment Q (Stone, IAEA, INDC(NDS)-0833, 2021).", "Spin–orbit coupling is left out, which can move the gradients at and beside Hf. In our tests it moved some heavy elements' by next to nothing, and Bi's in Bi₂Se₃ by over half.", "The gradients are those of the magnetic state, whose order, uneven filling of the orbitals or slight distortion can give a site a gradient or an asymmetry that the structure's symmetry forbids. Where it makes a site's atoms differ, the largest is given. An NQR line leaves out the hyperfine field of that order, which would split it.", "The remaining notes are on the crystal's structure and ground state.", "r²SCAN can give a metal moments that are too large, or that the real one lacks, and can choose the wrong order.", "r²SCAN's large moments on Mn made several metals' volumes over 5% too large in our tests."], "caution": "Some of these results are doubtful; see the notes after them.", "structure": {"cell": {"a": 6.903, "c": 3.653}, "sites": [["Hf", "4g", 0.1691, 0.6691, 0], ["Mn", "4h", 0.3696, 0.8696, 0.5], ["Al", "2b", 0, 0, 0.5]], "relaxed_in": "r²SCAN", "starting_structure": "a guess, made by putting other elements into a known structure and scaling its cell"}, "values": {"sites": {"Hf": {"Vzz_1e21_V_per_m2": 10.2, "asymmetry": 0.92, "isotope": "177Hf", "quadrupole_coupling_size_MHz": 835, "highest_NQR_line_MHz": 163}, "Mn": {"Vzz_1e21_V_per_m2": 2.28, "asymmetry": 0.27, "isotope": "55Mn", "quadrupole_coupling_size_MHz": 18.2, "highest_NQR_line_MHz": 5.38}, "Al": {"Vzz_1e21_V_per_m2": 2.63, "asymmetry": 0.0, "Vzz_axis": "along c", "isotope": "27Al", "quadrupole_coupling_size_MHz": 9.32, "highest_NQR_line_MHz": 2.8}}}, "ground_state": {"method": "r²SCAN", "program": "dft", "energy_above_hull_meV_per_atom": 129, "magnetic_order": "ferromagnetic"}, "notes_on_the_results": {"notes": ["By Löwdin's projections, Al's p orbital along the axis of Vzz holds 0.77 electrons, and the two across it 0.94 each on average. These counts move charge from anions to cations, so they compare only between sites with like neighbours, and to about 0.03 electron. In our tests an imbalance of under 0.2 electron followed the gradient poorly.", "At Hf and Mn, a coarser mesh of k-points may change the gradient by up to a quarter, or by 0.04 × 10²¹ V/m² where it is small.", "Where the asymmetry is near 1, Vzz's sign and axis say little."]}, "run_times": {"this_property": ["r²SCAN single point with electric field gradients, 2 runs (10 atoms, spin-polarised): 59 s (1,078 k-points) and 1.7 min (2,160 k-points) on 16 vCPUs (Intel Xeon).", "r²SCAN single point (10 atoms, 504 k-points, spin-polarised): 2.8 min on 4 vCPUs (Intel Xeon).", "Together these used 54 vCPU-minutes."]}}